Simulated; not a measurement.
{"formula": "La2Si2O7", "space_group": "P1", "property": "point defect", "of": {"defect": "Sm on La's site", "site": ["La", "1a", 0.0624, 0.5271, 0.481]}, "method": {"name": "HSE06 supercell at one k-point, with the atoms held where r²SCAN left them after a search in PBEsol, and corrected for its size, with the 4f electrons of Sm held in the core, as many as Sm³⁺ has", "program": "VASP 6.6.1, with our DFT code for the band gap and the permittivities, and pydefect 0.10.1 for the correction", "known_error": "This sort of defect wasn't checked systematically, but donors' levels deeper than 0.1 eV were 0.3 eV from measured ones on average, and anion vacancies' 0.5 eV; any level at which the 4f shell of Sm gains or loses an electron is missing, and so is any charge that needs one."}, "notes": ["An electron that might trap itself beside it wasn't sought.", "The remaining notes are on the crystal's structure and ground state.", "The gap in r²SCAN is typically 20 to 30% too narrow, by our tests."], "caution": "Some of these results are doubtful; see the notes after them.", "values": {"stable_charges": null, "transition_levels": null}, "structure": {"cell": {"a": 6.768, "b": 6.952, "c": 6.988, "alpha": 63.68, "beta": 88.03, "gamma": 88.82}, "sites": [["La", "1a", 0, 0, 0], ["La", "1a", 0.0624, 0.5271, 0.481], ["La", "1a", 0.3081, 0.003, 0.4921], ["La", "1a", 0.5745, 0.4412, 0.8538], ["Si", "1a", 0.1111, 0.4818, 0.9661], ["Si", "1a", 0.4614, 0.8725, 0.0539], ["Si", "1a", 0.5766, 0.4371, 0.3561], ["Si", "1a", 0.8082, 0.0183, 0.497], ["O", "1a", 0.0267, 0.6077, 0.0987], ["O", "1a", 0.2397, 0.6227, 0.7421], ["O", "1a", 0.2565, 0.2794, 0.0967], ["O", "1a", 0.3138, 0.9631, 0.857], ["O", "1a", 0.3205, 0.8202, 0.2652], ["O", "1a", 0.3667, 0.3552, 0.4779], ["O", "1a", 0.5556, 0.6257, 0.107], ["O", "1a", 0.6385, 0.0407, 0.01], ["O", "1a", 0.6437, 0.8488, 0.6441], ["O", "1a", 0.6755, 0.2317, 0.3233], ["O", "1a", 0.7085, 0.5079, 0.4982], ["O", "1a", 0.9316, 0.3906, 0.874], ["O", "1a", 0.9541, 0.9165, 0.3747], ["O", "1a", 0.9636, 0.1155, 0.6073]], "relaxed_in": "r²SCAN", "starting_structure": "a guess, made by putting other elements into another crystal's structure, and relaxing or resizing it with learned potentials"}, "ground_state": {"method": "r²SCAN", "program": "our DFT code", "energy_above_hull_meV_per_atom": 18, "magnetic_order": "none"}, "notes_on_the_results": {"notes": ["Charges from +2 to −2 were calculated, in a supercell of 66 atoms whose images lie 9.6 Å apart. There, at one mean-value k-point, away from Γ, VASP relaxed 20 defect structures with PBEsol, and then, with r²SCAN, the best at each charge that the defect held. A relaxation stops, often at its first step in the second functional, once it is predicted to gain under 4 meV more in the first or 8 meV in the second, and that gain is counted. One that runs out of steps may have up to 50 meV left. The size correction (after Kumagai and Oba) uses a static permittivity of 11.5 to 14.9 by axis. Of three sites it is on the one that is lowest at a charge of 0, by 0.04 and 0.28 eV in PBEsol. Its other charges were started only there, and on another site its levels may differ. Of the four sites that La has, only three were calculated.", "VASP then ran HSE06 on four of the defect's structures and on the perfect cell, with the atoms held. Those are the states that were stable in r²SCAN or might become so, and the hybrid hasn't tested any other charge. The valence-band top is the perfect cell's highest level, moved by r²SCAN's step from its k-point to the true top, and the gap of 6.2 eV is HSE06's by our DFT code.", "Its levels in HSE06 aren't settled, since the study in r²SCAN, with self-interaction taken out, traps a hole on it, and the hybrid binds it less than that study does, and by under 0.6 eV if at all, on a structure from that study.", "Counting from the valence-band top, the study from r²SCAN's energies, in the same gap, has (+1/0) at 1.04 eV; (0/−1) at 5.74 eV. That study's energy at a charge of +1 isn't plain r²SCAN's, whose self-interaction tends to spread a carrier. The trapped hole's energy is taken from its orbital, as calculated in the same structure without that carrier. Not all of that study's levels are settled.", "These further numbers aren't settled. By HSE06's own states, at +1, 0, −1 and −2, (+1/0) lies 0.41 eV above the valence-band top, and (0/−1) lies 0.31 eV below the conduction-band bottom.", "The remaining notes are on the crystal's structure and ground state.", "The crystal lies 18 meV per atom above another structure of this formula, in space group P4_1."]}, "run_times": {"this_property": ["Our DFT code, r²SCAN single point (22 atoms, 36 k-points): 34 s on 4 vCPUs (Intel Xeon).", "Our DFT code, HSE06 single point with band energies (22 atoms, 3×3×3 k-mesh, bands at 2 k-points): 97 s on 16 vCPUs (AMD EPYC).", "Our DFT code, r²SCAN single point with band energies (22 atoms, 72 k-points, bands at 4 k-points): 18 s on 16 vCPUs (Intel Xeon).", "Our DFT code, r²SCAN DFPT Γ-point phonons, permittivity and Born charges with their ground state (22 atoms, 36 k-points, further k-points of its own for the field's response): 75 s on 16 vCPUs (AMD EPYC).", "pydefect, finite-size charge corrections, 27 runs: 2 to 4 s each on 4 vCPUs, summing to 73 s.", "Its runs, timed or not, include those on the perfect crystal, and the semilocal search for the defect's structures."]}}